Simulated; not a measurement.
{"formula": "MnAlGe", "space_group": "Cm", "property": "orbital make-up of the electronic states", "method": {"name": "r²SCAN, with Löwdin's projections of the states", "program": "our DFT code", "known_error": "In our tests on 61 crystals, our DFT code and VASP agreed within 0.05 eV on a centre and 1 point on a share nine times in ten, but another choice of orbitals often changes a share by 10 to 60% of itself, and typically moves a centre by 0.1 eV, or by 0.3 for an early metal's d and 0.7 for a metal's p."}, "notes": ["Our DFT code projects the states on free atoms' orbitals, made orthogonal by Löwdin's method, and our own script averages over energy, so counts and shares are approximate.", "A shell's centre is the mean energy of the middle 80% of its filled states, over all its element's atoms, and its marks are the means around their 10% and 90% points. Its count includes its share of the bonds, so a formally empty shell has one too.", "Energies are from the Fermi level, and states are counted down to −12 eV, or −17 for Al 3p, Ge 4s and Ge 4p. A shell may have gaps between its marks, so its centre is a mean and needn't be a level. Weight in a distant band can pull a mark far out, and the centre too.", "Densities of states are of both spins, and are converged to about 5%, except beside narrow peaks and in dips. Those at the Fermi level are averaged over about 0.1 eV, so beside a steep edge they take in its tail.", "The rest of the states lies in shells that aren't named, such as most elements' outer s, or in no orbital, as between the atoms. Most metals' empty p shells aren't projected on, so their neighbours' counts and shares take in part of that weight.", "The remaining notes are on the crystal's structure and ground state.", "The crystal's structure is within 0.1 Å of space group Imm2.", "r²SCAN can give a metal moments that are too large, or that the real one lacks, and can choose the wrong order."], "caution": "The crystal's structure or ground state is in some doubt; see the notes after the results.", "values": {"filled_shells": {"Mn 3d": {"electrons_per_atom": 5.9, "centre_eV": -2.51, "lower_mark_eV": -4.5, "upper_mark_eV": -0.8}, "Al 3p": {"electrons_per_atom": 2.2, "centre_eV": -4.84, "lower_mark_eV": -11.0, "upper_mark_eV": -1.0}, "Ge 4s": {"electrons_per_atom": 1.4, "centre_eV": -8.9, "lower_mark_eV": -12.1, "upper_mark_eV": -2.5}, "Ge 4p": {"electrons_per_atom": 2.9, "centre_eV": -4.45, "lower_mark_eV": -8.4, "upper_mark_eV": -1.3}}, "states_at_the_fermi_level_per_eV_per_atom": 0.29, "mean_states_per_eV_per_atom_in_ranges_from_the_fermi_level": {"−1.5 to 0 eV": 0.51, "−0.3 to 0 eV": 0.28, "0 to 0.3 eV": 0.31, "0 to 1.5 eV": 0.52}, "shares_at_the_fermi_level_percent": {"Mn 3d": 53, "Ge 4p": 18, "Al 3p": 15, "Ge 4s": 5, "the rest": 9}, "states_at_the_fermi_level_per_eV_per_atom_of_its_element": {"Mn 3d": 0.46, "Al 3p": 0.13, "Ge 4s": 0.041, "Ge 4p": 0.15}}, "structure": {"cell": {"a": 8.858, "b": 3.008, "c": 3.466, "beta": 112.6}, "sites": [["Mn", "2a", 0, 0, 0], ["Al", "2a", 0.3338, 0, 0.3321], ["Ge", "2a", 0.659, 0, 0.6604]], "relaxed_in": "r²SCAN", "starting_structure": "a guess, made by putting other elements into another crystal's structure, and relaxing or resizing it with learned potentials"}, "ground_state": {"method": "r²SCAN", "program": "our DFT code", "energy_above_hull_meV_per_atom": 146, "magnetic_order": "antiferromagnetic"}, "notes_on_the_results": {"notes": ["Within 1.5 eV of the Fermi level the density of states, per eV and atom and averaged over about 0.1 eV, is highest (0.71) at +1.45 eV. Within 1.5 eV of the Fermi level it is lowest (0.28) at −0.15 eV.", "The remaining notes are on the crystal's structure and ground state.", "The crystal's relaxation began in space group I4mm with 3 atoms in the primitive cell, and didn't keep that symmetry.", "Another structure of this formula, a measured one (COD 9008318) in space group P4/nmm, lies 126 meV per atom below the crystal."]}, "run_times": {"this_property": ["Our DFT code, r²SCAN single point with density of states (6 atoms, 13×13×13 k-mesh, 23×23×23 k-mesh for the density of states, spin-polarised): 1.9 min on 16 vCPUs (AMD EPYC)."]}}